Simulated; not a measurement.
{"formula": "Ra2NiCoS4", "space_group": "P4mm", "property": "band gap", "method": {"name": "HSE06, without phonons or spin–orbit coupling", "program": "dft", "known_error": "In our tests on 44 magnetic insulators of 3d metals, HSE06 missed the measured gap, mostly an edge of absorption, by 0.7 eV on average, and was usually too wide."}, "notes": ["Whether the gap is direct is judged in the zone of the magnetic cell, which is twice as large as the crystal's primitive cell and folds its bands.", "HSE06 can open a false gap in a magnetic chalcogenide, pnictide or intermetallic compound of V, Cr, Fe, Co or Ni that is really a metal, or make a real gap far too wide: in one of our tests three times the measured one.", "HSE06 with spin–orbit coupling isn't set up here for magnets.", "Spin–orbit coupling, which is left out, may change this gap.", "The remaining notes are on the crystal's structure and ground state.", "Nearly all the compounds of Ra from which the hull is built are copies of like elements' compounds, so a missing competing phase is likelier than usual.", "r²SCAN can give a metal moments that are too large, or that the real one lacks, and can choose the wrong order."], "caution": "The crystal's structure or ground state is in some doubt; see the notes after the results.", "values": {"band_gap_eV": 1.36, "gap_type": "indirect", "least_direct_gap_eV": 1.45, "band_gap_with_spin_orbit_eV": null}, "structure": {"cell": {"a": 4.619, "c": 9.038}, "sites": [["Ra", "1a", 0, 0, 0], ["Ra", "1b", 0.5, 0.5, 0.3961], ["Ni", "1a", 0, 0, 0.6136], ["Co", "1b", 0.5, 0.5, 0.7814], ["S", "1a", 0, 0, 0.3569], ["S", "1b", 0.5, 0.5, 0.0356], ["S", "2c", 0.5, 0, 0.6929]], "relaxed_in": "r²SCAN", "starting_structure": "a guess, made by putting other elements into another crystal's structure, with its cell estimated from like compounds, by learned potentials and a fit to DFT's volumes"}, "ground_state": {"method": "r²SCAN", "program": "dft", "energy_above_hull_meV_per_atom": 29, "band_gap_eV": 0.0, "band_gap_with_spin_orbit_eV": 0.0, "magnetic_order": "antiferromagnetic"}, "notes_on_the_results": {"notes": ["The structure was relaxed as a metal's, since r²SCAN leaves it no gap.", "The remaining notes are on the crystal's structure and ground state.", "The ground state's bands, in r²SCAN, touch or overlap only slightly, and that functional can close a real gap.", "Spin–orbit coupling takes the ground state's density of states at the Fermi level from 0.17 to 0.29 per eV per atom."]}, "run_times": {"this_property": ["HSE06 single point with band energies (16 atoms, 18 k-points, bands at 4 k-points, spin-polarised): 58 s on 32 vCPUs (AMD EPYC)."]}}